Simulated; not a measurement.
{"material": "amorphous Co₆₄P₂₂Nb₁₄", "nominal_atomic_percent": {"Co": 64.0, "Nb": 14.0, "P": 22.0}, "how_its_cells_were_made": "The learned potential PET-OMat-S 1.0 cooled 4 melts of about 100 atoms (starting temperature 1800 to 2100 K) at 20 to 23 K/ps, with its pressure corrected to DFT's, to 45% of their starting temperature, and then to 300 K in a few ps. VASP, in r²SCAN at one k-point, with collinear spin from a ferromagnetic start, then relaxed each glass's atoms and volume at 0 K. So fast a quench leaves more disorder than a real glass has, and the composition may really crystallise or unmix.", "cell": "Number 4 of 4. One cell's values scatter about the glass's.", "atoms_in_the_cell": {"Co": 64, "Nb": 14, "P": 22}, "structure": {"method": "A learned potential's quench, relaxed in r²SCAN by VASP.", "cubic_cell_side_angstrom": 10.556, "positions_angstrom": {"Co": [[6.51, 2.76, 1.72], [5.89, 1.03, 3.39], [7.36, 6.7, 9.42], [7.39, 1.54, 7.96], [0.51, 0.44, 2.95], [1.89, 2.09, 1.38], [3.58, 8.84, 1.64], [4.04, 5.82, 4.65], [7.09, 7.46, 6.64], [0.63, 7.36, 8.33], [9.6, 0.82, 7.69], [2.05, 7.61, 6.1], [3.21, 5.23, 2.42], [5.27, 1.25, 6.78], [6.08, 4.74, 10.46], [6.23, 7.12, 4.15], [5.88, 9.36, 5.3], [9.21, 3.23, 8.27], [4.17, 3.55, 0.97], [10.5, 9.8, 9.46], [10.28, 9.1, 1.52], [9.46, 7.64, 10.49], [3.05, 5.47, 6.83], [6.86, 0.3, 1.04], [1.67, 4.6, 0.36], [8.55, 9.37, 6.89], [1.83, 4.92, 4.37], [6.89, 3.82, 6.71], [9.79, 7.4, 6.17], [3.9, 9.67, 6.9], [6.24, 6.68, 1.52], [8.31, 3.69, 0.1], [3.66, 8.68, 4.37], [3.07, 1.51, 6.14], [5.52, 0.21, 9.19], [2.06, 7.25, 3.41], [3.2, 0.96, 8.83], [4.55, 7.47, 6.32], [0.36, 9.36, 7.01], [10.37, 8.56, 3.97], [1.62, 2.32, 4.01], [6.2, 4.37, 4.2], [10.12, 4.13, 4.02], [8.85, 2.76, 6.02], [3.13, 0.42, 2.93], [3.33, 7.25, 8.49], [1.92, 10.3, 0.51], [8.88, 1.35, 10.02], [8.58, 5.58, 7.38], [7.95, 2.61, 3.69], [5.52, 5.66, 7.94], [9.77, 0.0, 5.26], [0.6, 2.21, 6.37], [3.64, 6.57, 0.7], [3.71, 4.96, 9.47], [5.67, 8.74, 0.15], [8.09, 8.69, 4.66], [7.97, 4.74, 2.47], [5.53, 8.31, 8.31], [7.5, 0.65, 5.48], [8.38, 7.47, 2.63], [2.55, 3.32, 7.92], [4.55, 3.66, 6.17], [2.14, 9.23, 8.63]], "Nb": [[10.53, 6.03, 2.14], [10.03, 5.23, 9.67], [8.51, 0.11, 2.89], [5.82, 9.21, 2.73], [0.27, 4.82, 6.76], [7.85, 9.66, 9.34], [1.54, 7.64, 0.14], [9.79, 2.83, 1.77], [3.96, 2.95, 3.53], [0.6, 2.18, 9.36], [4.46, 1.04, 0.92], [8.39, 5.69, 4.81], [5.1, 2.94, 8.7], [1.74, 10.21, 5.12]], "P": [[5.2, 6.71, 9.85], [4.28, 0.24, 4.76], [6.8, 1.9, 10.19], [9.96, 1.9, 4.24], [6.17, 2.42, 5.1], [1.51, 0.58, 7.55], [5.92, 5.67, 5.85], [2.92, 2.77, 10.04], [1.46, 3.93, 2.47], [6.49, 10.07, 7.28], [3.76, 9.55, 9.98], [7.8, 8.87, 1.1], [2.37, 3.51, 5.77], [8.26, 5.95, 0.76], [1.65, 9.17, 2.55], [1.77, 5.51, 8.74], [7.38, 4.45, 8.73], [10.47, 0.62, 0.78], [4.35, 7.11, 2.8], [0.36, 6.41, 4.65], [5.52, 4.71, 2.19], [9.02, 7.61, 8.26]]}}, "density": {"method": "The volume that VASP's r²SCAN gave after the learned potential's quench.", "known_error": "Against 31 measured amorphous metals it was 3% high on average, and its root-mean-square error in a change was 9%.", "g_per_cm3": 8.12}}